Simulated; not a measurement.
{"formula": "LaYH2I4", "space_group": "P-6m2", "property": "band gap", "method": {"name": "HSE06, without phonons or spin–orbit coupling, but for the values that name the coupling", "program": "dft", "known_error": "In our tests on 150 semiconductors to which it gave 1 to 4 eV, HSE06 missed the measured gap by 0.3 eV on average, and was up to about 1 eV too narrow in ionic ones."}, "notes": ["HSE06's band edges were sought on its k-mesh, at points where the ground state's bands lie at or near their edges, and where its own levels pointed to a narrower gap. So a place that symmetry doesn't fix is usually taken from those bands, and is only rough.", "The change that spin–orbit coupling makes to the gap is from HSE06 made self-consistent with it.", "In our tests on 16 gaps under 4 eV, HSE06 with the coupling was 0.2 eV narrower than measured on average, and it can be 1 eV narrower in an ionic crystal.", "Coordinates of k are in the reciprocal axes of the conventional cell."], "structure": {"cell": {"a": 4.101, "c": 15.509}, "sites": [["La", "1a", 0, 0, 0], ["Y", "1b", 0, 0, 0.5], ["H", "1c", "1/3", "2/3", 0], ["H", "1f", "2/3", "1/3", 0.5], ["I", "2h", "1/3", "2/3", 0.3662], ["I", "2i", "2/3", "1/3", 0.1435]], "relaxed_in": "r²SCAN+rVV10", "starting_structure": "a calculated one from the Open Quantum Materials Database"}, "values": {"band_gap_eV": 3.59, "gap_type": "indirect", "valence_top_at": "near k = (0.08, 0, 0.48)", "conduction_bottom_at": "near k = (0.17, 0, 0)", "least_direct_gap_eV": 3.69, "least_direct_gap_at": "Γ", "band_gap_with_spin_orbit_eV": 3.47, "least_direct_gap_with_spin_orbit_eV": 3.55}, "ground_state": {"method": "r²SCAN+rVV10", "program": "dft", "energy_above_hull_meV_per_atom": 13, "band_gap_eV": 2.96, "band_gap_with_spin_orbit_eV": 2.86, "magnetic_order": "none"}, "notes_on_the_results": {"notes": ["At their nearest, the two edges' k-points lie 0.25 Å⁻¹ apart."]}, "run_times": {"this_property": ["HSE06 single point with band energies, 2 runs (8 atoms, bands at 2 k-points): 28 s (32 k-points) and 44 s (72 k-points) on 16 vCPUs (Intel Xeon).", "HSE06+SOC single point with band energies (8 atoms, 32 k-points, bands at 2 k-points): 4.1 min on 16 vCPUs (Intel Xeon).", "Together these used 84 vCPU-minutes."]}}